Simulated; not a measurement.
{"formula": "Mn2N", "space_group": "Pbcn", "property": "lattice thermal conductivity", "of": {"temperature_K": 600}, "method": {"name": "the phonons' Boltzmann equation with three-phonon, four-phonon and isotope scattering but none by electrons or spins, and wave-like tunnelling between branches, on forces from r²SCAN", "program": "The DFT code, phono3py 4.13 and FourPhonon 1.3, with our own scripts for the force constants", "known_error": "In our tests near 300 K, some in PBEsol, crystals that were too anharmonic for this method or had imaginary modes came out at 0.3 to 4 times the measured value."}, "notes": ["The supercells' electrons are smeared by 0.2 eV, which weakens any anomaly that comes from the Fermi surface.", "Wavevectors q are in the reciprocal axes of the conventional cell.", "The remaining notes are on the crystal's structure and ground state.", "r²SCAN can give a metal moments that are too large, or that the real one lacks, and can choose the wrong order.", "r²SCAN's large moments on Mn made several metals' volumes over 5% too large in our tests."], "caution": "Some of these results are doubtful; see the notes after them.", "values": {"conductivity_W_per_m_K": null}, "structure": {"cell": {"a": 4.64, "b": 5.755, "c": 4.985}, "sites": [["Mn", "8d", 0.2473, 0.1255, 0.0874], ["N", "4c", 0, 0.3705, 0.25]], "relaxed_in": "r²SCAN", "starting_structure": "a calculated one from the Materials Project"}, "ground_state": {"method": "r²SCAN", "program": "dft", "energy_above_hull_meV_per_atom": 38, "magnetic_order": "antiferromagnetic"}, "notes_on_the_results": {"notes": ["The conductivity isn't settled, since in displacements as large as thermal motion's at 600 K the cubic forces are 31.4% of the harmonic ones, and we trust force constants of the lattice at rest only up to 30%. Its phonons' widths are on average 2.7% of their frequencies. The fitted force constants give no imaginary phonon.", "The solution itself came to 4.86 W/(m K), as a mean over directions. That and the figures below may be far off, and count as no values. In our tests, crystals that were too anharmonic mostly came out at 0.4 to 0.9 times their measured conductivities, but CuI at 4 times. The force constants were fitted to the forces in 58 randomly displaced supercells, without the long-range forces of Born charges, which need a gap.", "By direction, the solution came to 5.07 W/(m K) along a, 4.43 along b and 5.08 along c.", "The forces are those of the antiferromagnetic state that was calculated, at 0 K. Its spins then have less symmetry than the crystal, so the fit averages the force constants over their domains, and misses the harmonic forces by 7.4%. Heat that the spins carry is left out, and so is their scattering of phonons. That scattering would lower the lattice's part, above all where the spins are disordered. In r²SCAN the crystal has no gap, or one of under 0.1 eV. Heat that electrons carry, which is most of a good metal's, is left out, and so is their scattering of phonons. In our test, InAs, InSb and black phosphorus, whose calculated gaps are under 0.1 eV, came within 13% of their measured conductivities. Cu, TiC and θ-TaN came within 15% of the lattice's part in published calculations that have that scattering, but W was 4 times as high. Al was about 2 to 3.5 times as high as published even without it. TiN, HfN, TaC and NbC, which were checked for their high values, were 4 to 9 times as high as published lattice parts.", "The heat capacity is 3.57 MJ/(m³ K). In displacements as large as classical thermal motion's, the cubic forces are 31% of the harmonic ones. The strongest bonds set that figure, which says little of a loosely held atom. Over all the modes, most of which carry little heat, the phonons' widths are on average 2.7% of their frequencies, and would be 1.2% without four-phonon scattering. Four-phonon collisions make 20% of the scattering of those that carry the heat.", "Half of the heat is carried by phonons below 97 cm⁻¹, and nine tenths below 177, in a spectrum that reaches 523 and whose widest gap runs from 327 to 414. Half is carried by free paths of over 13 nm, in modes that hold 1.9% of the heat capacity. Half is carried by phonons that are faster than 3.0 km/s, and half by those that live longer than 5.1 ps. These medians follow whichever modes still carry the heat, so more scattering can raise them.", "By frequency, 15% of the heat is carried below 50 cm⁻¹, and from there, in steps of 25 cm⁻¹, the shares are 15, 21, 23, 10, 5, 3 and 2%, with 5% above 225. By branch, counted from the lowest at each wavevector, the first 6 carry 24, 23, 29, 3, 4 and 2%, and the other 30 together 16%.", "These are the 8 modes with the largest shares of the heat on this mesh of 891 wavevectors, each with its number of equivalent wavevectors, its frequency, speed and lifetime, and their joint share: branch 3 at q = (1/11, 0, 0), ×2, 36 cm⁻¹, 5.5 km/s, 24 ps, 1.9%; branch 3 at q = (0, 1/9, 1/9), ×4, 57 cm⁻¹, 5.7 km/s, 11 ps, 1.6%; branch 3 at q = (0, 1/9, 0), ×2, 39 cm⁻¹, 6.0 km/s, 18 ps, 1.6%; branch 3 at q = (1/11, 1/9, 1/9), ×8, 69 cm⁻¹, 5.5 km/s, 6.0 ps, 1.5%; branch 3 at q = (1/11, 2/9, 1/9), ×8, 94 cm⁻¹, 5.0 km/s, 7.0 ps, 1.2%; branch 1 at q = (1/11, 1/9, 0), ×4, 32 cm⁻¹, 3.4 km/s, 21 ps, 1.1%; branch 3 at q = (0, 0, 1/9), ×2, 42 cm⁻¹, 5.5 km/s, 12 ps, 1.1%; branch 3 at q = (2/11, 1/9, 1/9), ×8, 92 cm⁻¹, 4.9 km/s, 6.2 ps, 1.1%. The modes nearest Γ also stand for the longer waves that the mesh misses, so their shares, and those of the lowest frequencies, depend on the mesh. The four-phonon rates are sampled at random, so the lifetime and share of a mode that is scattered mostly that way can be far off.", "It would be 32% higher without four-phonon scattering, the same with one isotope of each element, and 1% higher by relaxation times. Tunnelling between modes gives 4% of it, or 0.22 W/(m K), which is left out of the shares of the heat above. Tunnelling isn't calculated again for any figure in grains, with one isotope or without four-phonon scattering. Our own correction for the longest sound waves, which phono3py's mesh samples poorly, gives 8% of the conductivity. In grains of 100 nm, whose walls scatter every phonon, it is 4.04 W/(m K), or 83% as much.", "A separate calculation of its harmonic spectrum, by frozen waves, found no imaginary mode at its own wavevectors.", "The remaining notes are on the crystal's structure and ground state.", "Another structure of this formula, one built by analogy in space group P4_2/mnm, lies 33 meV per atom below the crystal.", "A non-collinear magnetic order, of which none was calculated, is likely to be lower.", "In its magnetic order, a distortion strains the crystal by up to 0.3% and shifts atoms by up to 0.04 Å, which is averaged out in the structure that is given."]}, "run_times": {"this_property": ["Drawing of randomly displaced supercells: 3 s on 4 vCPUs (Intel Xeon).", "r²SCAN single point, 6 runs (120 atoms, spin-polarised): from 14 min (30 k-points) to 65 min (48 k-points) on 32 vCPUs, summing to 3.2 h.", "r²SCAN single point, 56 runs (spin-polarised): from 7.4 min (72 atoms, 36 k-points) to 2.0 h (120 atoms, 24 k-points) on 16 vCPUs, summing to 42 h.", "phono3py and FourPhonon, phonon Boltzmann transport with three-phonon scattering and randomly sampled four-phonon processes, after a fit of force constants to given forces (12 atoms, 891 three-phonon q-points): 4.0 min on 16 vCPUs (Intel Xeon).", "Together these used 783 vCPU-hours."]}}